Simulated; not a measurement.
{"formula": "Nb3Mo2Au", "space_group": "P4/mmm", "property": "optical response and colour of a metal", "method": {"name": "r²SCAN", "program": "dft", "known_error": "In our tests on 21 metals, its reflectance near 633 nm missed the measured one by 4 percentage points in the median, but by 19 to 28 in copper, TiN and AuAl₂, and in an earlier test by 38 in VN."}, "notes": ["The spectrum is that of independent particles, without local fields or spin–orbit coupling. The free electrons' damping isn't calculated, but taken as 0.1 eV. The transitions between bands are smeared by 0.1 eV, and their lifetimes, which would smooth peaks and dips, are left out.", "A reflectance is a flat surface's at normal incidence, and the colour is that of its mirror reflection in daylight. They and ε are means over polarisations. The film is free-standing and has that mean ε, and the sunlight is AM1.5G. The sphere is far smaller than the wavelength, and a value for a range is a mean over photon energy.", "The lowest plasmon is taken as the first energy at which ε₁ rises through zero with an ε₂ under 2, or under 5 if that zero is sharp. The strongest peak of energy loss can lie far higher. Over 8 eV ε₁ often grazes zero, so the plasmon can be many eV wide, and another zero could have counted. Its energy hasn't been tested against measurement."], "values": {"unscreened_plasma_energy_of_free_electrons_eV": 4.54, "least_unscreened_plasma_energy_over_polarisations_eV": 4.3, "polarisation_of_plasmon_and_onset": "along c", "lowest_plasmon_eV": 11.94, "interband_onset_eV": null, "reflectance_percent": {"450 nm": 54, "550 nm": 62, "633 nm": 65, "650 nm": 66}, "permittivity_at_633_nm": {"ε1": -6.1, "ε2": 34}, "interband_ε2": {"0.5 eV": 110, "0.75 eV": 44, "1 eV": 38, "1.25 eV": 42, "1.5 eV": 41, "2 eV": 32, "3 eV": 21, "5 eV": 15}, "plasmonic_quality_−ε1/ε2_at_633_nm": 0.18, "colour_CIELAB": {"L*": 83, "a*": -1, "b*": 6, "C*": 6}, "sunlight_absorbed_by_an_opaque_piece_percent": 37, "daylight_through_a_10_nm_film_percent": 14, "width_of_hyperbolic_range_eV": 0.0, "absorption_of_a_small_sphere_in_water_um2_per_um3": {"400 to 700 nm": 10, "700 to 1350 nm": 3.2}, "mean_interband_ε2_from_800_to_2500_nm": 48}, "structure": {"cell": {"a": 3.275, "c": 9.58}, "sites": [["Nb", "1a", 0, 0, 0], ["Nb", "2g", 0, 0, 0.3207], ["Mo", "2h", 0.5, 0.5, 0.1691], ["Au", "1d", 0.5, 0.5, 0.5]], "relaxed_in": "r²SCAN", "starting_structure": "a calculated one from the Alexandria database"}, "ground_state": {"method": "r²SCAN", "program": "dft", "energy_above_hull_meV_per_atom": 66, "magnetic_order": "none"}, "notes_on_the_results": {"notes": ["The free electrons' plasma energy is 4.54 eV (4.3 across c and 5.0 along c). The plasmon is given for light polarised along c, where the crystal conducts best. That polarisation's ε₁ first rises through zero at 1.08 eV, but with an ε₂ of 44 that is too damped to count as a plasmon. The lowest zero that is sharp, or has little loss, is the plasmon at 11.94 eV.", "For light polarised along c, the ε₂ of the transitions between bands is already over 1 at 0.3 eV, the lowest energy that is looked at, so no onset is given. A clear window, in which it stays under 1 just above the plasmon, is looked for only where the plasmon lies under 5 eV.", "At 633 nm, depending on the polarisation, it reflects 64% across c and 67% along c, a contrast of 3 points.", "The absorption of a small sphere of it in water has no strong, clear peak between 0.5 and 5 eV, but rises to 35 μm² per μm³ by 5 eV. The sphere's plasmon needs ε₁ near −3.5 and a small ε₂.", "From 2.70 eV to 2.93 eV, ε₁ is negative for one polarisation and positive for another, and that is the widest of several such stretches. But to count as hyperbolic it has to be larger in size than ε₂ in both, and no such range is 0.05 eV wide. Within that stretch it comes nearest at 2.76 eV, where ε is −1.2 + 21i across c and 1.2 + 19i along c."]}, "run_times": {"this_property": ["r²SCAN single point with independent-particle optics (6 atoms, 588 k-points, 147-point k-mesh for the optics, 100 bands, k·p interpolation between the k-points): 49 s on 4 vCPUs (AMD EPYC)."]}}